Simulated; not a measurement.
{"step": "Ir(MeCp)(chd)* → Ir(cyclo[C(CH2)CHCHCHCH])(chd)* + H*", "abbreviations": {"MeCp": "methylcyclopentadienyl, C6H7", "chd": "1,3-cyclohexadiene, C6H8"}, "face": "Ir(100)", "about": "Part of a network of reactions for the thermal atomic layer deposition of Ir on itself. The slab was cut from the crystal at rev-vdW-DF2's lattice (a = 3.859 Å), and is 7.7 Å thick, with its lowest 60% of atoms held. In rev-vdW-DF2 its surface energy is 22% above that of the lowest face that was tried, (111). In rev-vdW-DF2's tests of this slab with Cl, CO and an adatom, a finer k-mesh than the energies' moved an energy of adsorption by up to 0.009 eV (0.5%), a wider cell (where the site was the same) by 0.02 eV (0.9%), and more held layers by 0.06 eV (3.3%), where the percentages are of those energies' mean size. This face is as it was cut. A real clean Ir(100) takes on a denser, nearly hexagonal top layer, which many adsorbates undo, and which wasn't calculated.", "method": "Plane-wave PAW DFT in our DFT code. rev-vdW-DF2 made the structures and vibrations, from starts that learned potentials proposed, and r²SCAN+rVV10, optB88-vdW and RPBE are single points on those structures. optB88-vdW is close kin to rev-vdW-DF2, so their agreement shows little, and RPBE has no dispersion, so it binds large fragments too weakly. A star marks what is adsorbed. Each fragment is alone in its cell on a clean face, where a film that grows is crowded and rough. Energies are electronic, with no zero-point energy unless they say so. The slab is Ir125, with its lowest 75 atoms held, in a cell of 1.86 nm² by 30 Å, with a dipole correction. Its k-mesh is 2×2 shifted for structures and 3×3 shifted for energies, which are extrapolated from a Gaussian smearing of 0.2 eV. Each energy had a search for lower electronic states. rev-vdW-DF2's also tested for a magnet, and the other methods have spin only where it found one. Wavenumbers are with the slab held still, so by the reduced mass the stretch of a bond to one of its atoms is too low, by up to about half where that atom is much the lighter. Reactants and products are each at their lowest found, and apart, from runs that aren't among those timed here. For a metal complex that any cycle doses, a whole silane, H2, O2, O3 and N2O, that is only among the forms in which it lands from the gas. Free molecules and solids were relaxed in rev-vdW-DF2 too, in cells and meshes of their own, and each method has one cutoff for them and the slab. Atoms count as bonded within 1.22 times the sum of their covalent radii plus 0.1 Å, and hollows of different stacking aren't told apart.", "search": "The learned potential PET-MAD began 18 scans and 40 guesses with the bonds half made, and refined the lowest, which it also tried at 24 other places. Another learned potential climbed from 32 copies of the lowest tops. A second search began from a low pose of Ir(MeCp)(chd)* that DFT had relaxed. DFT tried 6 of the lowest paths, and a lower one may exist. Moves between sites and conformers are taken to be faster than the step. One calculator jumped between all these structures, which is the likely cause of any warning on its trajectory's energy.", "known_errors": ["Against 15 barriers of small molecules on Ru, Rh, Ir and NiAl, derived from measurements (three are those of functionals that match molecular beams, one of them RPBE), the mean absolute error was 0.41 eV (46% of the mean size) in rev-vdW-DF2, 0.50 (55%) in r²SCAN+rVV10, 0.35 (39%) in optB88-vdW and 0.16 (18%) in RPBE. On average rev-vdW-DF2 put the 7 from the gas 0.56 eV (77%) too low, the 5 splittings on the surface 0.29 eV (31%) too low and the 3 recombinations 0.28 eV (22%) too high. In rev-vdW-DF2, 29 differences between them of over 0.2 eV (0.87 on average) were 58% off, and 86% had the right sign. So rev-vdW-DF2 missed our pass mark (0.2 eV and 25%, with differences under 50% off and 85% right in sign). RPBE met it. Trends between faces are barely tested. No measured case had a halogen, a precursor or a large ligand, or was on Mo or a silicide.", "In all 26 whole reactions that were checked against tabulated enthalpies (of metal halides, carbonyls and RuO₄), all four methods put the way from the gaseous precursor to the film too far uphill, by a mean 1.6 to 1.9 eV a molecule (47% to 57% of the mean size). Their spread doesn't show this error, and how it's shared among the steps is unknown.", "A random 162 steps were searched again on PET-MAD alone, about three times as hard and from another seed. In rev-vdW-DF2 its top was over 0.1 eV lower (about 14% of a typical barrier) in 24, and that much higher in 11. Only 10 of the lower ones were converged saddles that lead to the products, and those were at most 0.5 eV lower.", "As a test of the program alone, VASP made r²SCAN+rVV10 single points on the same structures for 1099 steps of smaller fragments without spin. Its barriers differed from our DFT code's by a mean 0.004 eV (0.6% of their mean size), and by at most 0.03."], "outcome": "The top is a saddle that was converged on DFT's forces, with a negative curvature along its mode. DFT relaxations from its two sides gave the structures before and after it. Those could stop at 0.05 eV/Å, so either may be a shelf and no true minimum.", "top_above_the_reactants_eV": {"rev-vdW-DF2": 0.78, "r²SCAN+rVV10": 0.74, "optB88-vdW": 0.86, "RPBE": 0.91, "range": "0.17 eV, 21% of their mean size (0.12 eV without RPBE)"}, "top_above_the_free_molecule_eV": {"rev-vdW-DF2": -3.84, "r²SCAN+rVV10": -4.48, "optB88-vdW": -3.67, "RPBE": -1.01, "range": "3.47 eV, 107% of their mean size (0.81 eV without RPBE)", "signs": "agree"}, "reaction_energy_eV": {"rev-vdW-DF2": -1.39, "r²SCAN+rVV10": -1.63, "optB88-vdW": -1.29, "RPBE": -0.93, "range": "0.70 eV, 53% of their mean size (0.34 eV without RPBE)", "signs": "agree"}, "rates": {"about": "By transition-state theory, at kT/h over the highest in free energy of the top and the two sides, with no tunnelling, diffusion or count of equivalent paths. Where two fragments meet, a constant is per site, and is to be multiplied by both coverages. The adsorbate's atoms vibrate harmonically on a rigid slab, with imaginary modes and those under 50 cm⁻¹ raised to that, which understates the entropy of what is loosely bound.", "°C": [200, 300, 400], "forward": {"rev-vdW-DF2_zero_point_change_to_the_top_eV": -0.15, "rev-vdW-DF2_prefactor_over_the_top_at_300_°C_per_s": "3.4e+12", "log10_rate_constant_per_s": {"rev-vdW-DF2": [5.8, 7.0, 7.9], "r²SCAN+rVV10": [6.2, 7.4, 8.2], "optB88-vdW": [5.0, 6.3, 7.3], "RPBE": [4.4, 5.9, 6.9], "range": [1.8, 1.5, 1.3], "range_without_RPBE": [1.2, 1.1, 0.9]}}, "backward": {"rev-vdW-DF2_zero_point_change_to_the_top_eV": 0.05, "rev-vdW-DF2_prefactor_over_the_top_at_300_°C_per_s": "7.5e+12", "log10_rate_constant_per_s": {"rev-vdW-DF2": [-10.8, -6.6, -3.7], "r²SCAN+rVV10": [-12.9, -8.4, -5.2], "optB88-vdW": [-10.6, -6.5, -3.6], "RPBE": [-7.3, -3.8, -1.3], "range": [5.6, 4.6, 3.9], "range_without_RPBE": [2.3, 1.9, 1.6]}}, "from_the_gas": {"about": "Of an ideal gas that is trapped at every collision, and then either leaves or takes this step, on 15 sites a nm².", "collisions_per_site_and_s_at_10_Pa": [4300.0, 3900.0, 3600.0], "log10_chance_per_collision": {"rev-vdW-DF2": [0.0, 0.0, 0.0], "r²SCAN+rVV10": [0.0, 0.0, 0.0], "optB88-vdW": [0.0, 0.0, 0.0], "RPBE": [0.0, 0.0, 0.0], "range": [0.0, 0.0, 0.0], "range_without_RPBE": [0.0, 0.0, 0.0]}}}, "in_rev-vdW-DF2": {"apart": {"Ir(MeCp)(chd)*": "Ir to 4 Ir; C to 1 Ir (×4)", "Ir(cyclo[C(CH2)CHCHCHCH])(chd)*": "Ir to 4 Ir; C to 1 Ir (×7)", "H*": "H to 2 Ir"}, "along_the_path": {"before": {"eV_against_the_top_on_the_structures_mesh": -0.77, "parting_C2–H5_Å": 1.1, "bonded": "Ir to 4 Ir; C to 1 Ir (×4)"}, "top": {"eV_against_the_top_on_the_structures_mesh": 0.0, "parting_C2–H5_Å": 1.37, "bonded": "Ir to 4 Ir; C to 1 Ir (×5); H to 2 Ir"}, "after": {"eV_against_the_top_on_the_structures_mesh": -0.94, "parting_C2–H5_Å": 2.78, "bonded": "Ir to 4 Ir; C to 1 Ir (×5); H to 2 Ir"}}, "at_the_top": {"bonds_to_the_slab_Å": {"Ir1–Ir(s)": [2.61, 2.64, 2.78, 2.79], "C2–Ir(s)": [2.37], "H5–Ir(s)": [1.91, 1.93], "C6–Ir(s)": [2.15], "C7–Ir(s)": [2.11], "C9–Ir(s)": [2.19], "C13–Ir(s)": [2.22]}, "own_bonds_Å": {"C2–H5": 1.37, "C2–C6": 1.45, "C6–C7": 1.5, "C7–C9": 1.5, "Ir1–C11": 2.07, "C9–C11": 1.5, "C6–C13": 1.49, "C11–C13": 1.5, "Ir1–C15": 2.19, "Ir1–C17": 2.19, "C15–C17": 1.43, "Ir1–C19": 2.25, "C17–C19": 1.43, "C19–C21": 1.51, "C21–C24": 1.54, "Ir1–C27": 2.24, "C15–C27": 1.43, "C24–C27": 1.51}, "bader_charge_e": 0.18, "bader_charges_e": {"Ir1": 0.34, "C2": -0.08, "C6": -0.08, "C7": -0.1, "C9": -0.08, "C11": -0.08, "C13": -0.08, "C15": -0.09, "C17": -0.09, "C19": -0.07, "C21": 0.06, "C24": 0.06, "C27": -0.07}, "work_function_eV": {"clean": 5.81, "with_it": 4.48}, "d_band_centre_of_the_bonded_atoms_when_clean_eV": -2.03, "largest_move_of_a_slab_atom_Å": 0.25, "wavenumbers_cm-1": "413i 54 75 79 99 106 134 147 193 224 246 253 285 318 325 331 378 424 429 451 528 537 544 581 602 650 717 751 783 802 822 824 847 859 875 883 899 918 919 940 948 957 971 974 988 999 1021 1036 1046 1051 1099 1119 1136 1154 1193 1204 1214 1215 1240 1259 1294 1298 1313 1364 1382 1403 1406 1419 1447 1455 2919 2931 2959 2973 2976 2980 2991 3017 3020 3027 3034 3048 3050 3087", "structure_Å": "Ir1 0.00 0.00 1.95; C2 1.44 -5.15 2.38; H3 0.89 -6.01 2.80; H4 2.41 -4.97 2.84; H5 1.81 -5.89 1.30; C6 0.62 -3.99 2.06; C7 -0.87 -4.02 2.03; H8 -1.36 -4.78 2.66; C9 -1.29 -2.59 2.20; H10 -2.26 -2.42 2.67; C11 -0.10 -1.89 2.80; H12 -0.12 -1.88 3.90; C13 1.09 -2.60 2.24; H14 2.05 -2.48 2.76; C15 -0.66 1.77 3.05; H16 -1.17 2.56 2.50; C17 0.78 1.71 3.08; H18 1.38 2.45 2.56; C19 1.31 0.54 3.69; H20 2.38 0.34 3.53; C21 0.72 0.07 5.00; H22 1.07 -0.95 5.24; H23 1.12 0.71 5.80; C24 -0.82 0.14 4.97; H25 -1.27 -0.85 5.19; H26 -1.20 0.81 5.76; C27 -1.32 0.65 3.64; H28 -2.40 0.56 3.44; Ir(s) -1.37 -1.69 0.20; Ir(s) -1.36 1.06 -0.01; Ir(s) 1.40 -1.69 0.24; Ir(s) 1.43 1.05 0.00; Ir(s) 1.43 -4.45 0.12; Ir(s) 1.42 -7.25 -0.02; Ir(s) -1.34 -4.44 0.02"}}, "notes": ["Whatever has over nine atoms other than H is in a wider cell than the rest. Each energy is taken against its own cell's clean slab."], "doubts": ["Some of these results are doubtful; see the notes after them."], "notes_on_the_results": {"doubts": ["Ir(MeCp)(chd)* has a ring that lies on the slab, and holds its Ir by only one carbon, so it's well on the way to splitting.", "Ir(cyclo[C(CH2)CHCHCHCH])(chd)* has a ring that lies on the slab, and holds its Ir by only one carbon, so it's well on the way to splitting."]}, "run_times": ["a search for a fragment's poses with the learned potential PET-MAD (153 atoms): 2,075 s on 16 vCPUs (Intel Xeon).", "a search for a step's saddles with the learned potential PET-MAD, 2 runs (153 atoms): 1,923 to 1,978 s each on 16 vCPUs (Intel Xeon).", "rev-vdW-DF2 search for a saddle and its ends in our DFT code, with the learned potential PET-MAD choosing the steps, 3 runs (153 atoms): 2,807 to 5,446 s each on 16 vCPUs (AMD EPYC, Intel Xeon).", "rev-vdW-DF2 relaxation of a slab in our DFT code (125 atoms): 186 s on 16 vCPUs (Intel Xeon).", "a run of our DFT code that needed more memory, 2 runs (125 to 153 atoms): 231 to 256 s each on 16 vCPUs (AMD EPYC).", "rev-vdW-DF2 single point on a slab in our DFT code, with a search for lower electronic states, 2 runs (125 to 153 atoms): 660 to 959 s each on 32 vCPUs (AMD EPYC, Intel Xeon).", "r²SCAN+rVV10 single point on a slab in our DFT code, with a search for lower electronic states, 2 runs (125 to 153 atoms): 634 to 1,051 s each on 16 vCPUs (AMD EPYC, Intel Xeon).", "optB88-vdW single point on a slab in our DFT code, with a search for lower electronic states, 2 runs (125 to 153 atoms): 213 to 234 s each on 16 vCPUs (AMD EPYC).", "RPBE single point on a slab in our DFT code, with a search for lower electronic states, 2 runs (125 to 153 atoms): 152 to 298 s each on 16 vCPUs (AMD EPYC, Intel Xeon).", "rev-vdW-DF2 single point on a slab in our DFT code, with a search for lower electronic states (125 atoms): 294 s on 16 vCPUs (Intel Xeon).", "searches for saddles and their ends with a learned potential, and not DFT (153 atoms): 23 s on one shared H100.", "rev-vdW-DF2 force constants of an adsorbate by finite differences in our DFT code, 5 runs (153 atoms): 1,897 to 5,975 s each on 16 vCPUs (AMD EPYC, Intel Xeon)."]}